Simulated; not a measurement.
{"formula": "HoB2", "space_group": "P6/mmm", "property": "a structure, formation energy and energy above competing phases from up to four learned potentials", "method": {"name": "a look by learned potentials, starting from the crystal as relaxed in r²SCAN", "program": "UPET 0.3.1; MACE 0.3.16; ASE 3.30", "run_in": "the learned potential PET-OMat", "as_run": ["Learned potentials relaxed the crystal again, with its symmetry kept, so the structure and all values here come from their relaxations and not from DFT's. They give no moments and no gap. This is PET-OMat's structure."], "in_general": "Up to four learned potentials, and not DFT, relax the crystal, its elements and its likeliest competing phases: PET-MAD 1.6 and PET-OMATPES, which learned r²SCAN, and PET-OMat and MACE-MPA-0, which learned PBE. The first that suits it gives the values. None has dispersion or tells magnetic orders apart. For nine in ten dense, nonmagnetic crystals, volume was within 1% of r²SCAN's, and energy above competing phases within 25 meV per atom. ASE relaxes each structure, and our own scripts compare their energies. A gas is taken as a solid, with a fixed correction to r²SCAN's gas in the potentials that learned that functional.", "caveats": ["PET-OMat learned PBE, so this tool's usual accuracy against r²SCAN doesn't hold here. In our tests its volumes were typically 2% larger than r²SCAN's, and its formation energies up to 0.3 eV per atom higher, though most of that cancelled in the energy above competing phases.", "Our PAW files hold the 4f electrons of Ho in the core, as those of a trivalent ion, so its 4f moments and levels are left out unless a method treats that shell by name."]}, "notes": ["potential | learned from | space group | volume (Å³ per atom) | formation energy (eV per atom) | height above the lowest mixture (meV per atom)", "PET-MAD is left out, since it didn't learn Ho soundly. PET-OMATPES is left out, since it learned Ho with 4f in the valence, where our DFT holds it in the core.", "PET-OMat learned PBE, so this tool's usual accuracy against r²SCAN doesn't hold here. In our tests its volumes were typically 2% larger than r²SCAN's, and its formation energies up to 0.3 eV per atom higher, though most of that cancelled in the energy above competing phases.", "Fixed settings of the potentials' relaxations of a crystal and its competing phases, unless a run says otherwise: BFGS moves the atoms and the cell together, in steps of up to 0.15 Å, until the forces are under 0.003 eV/Å or ten energies in a row lie within 0.04 meV per atom. It stops after 300 steps, or fewer in a cell of over 20 atoms, and has then settled only if its energy moved by under 2 meV per atom in the last fifth of those steps."], "structure": {"cell": {"a": 3.278, "c": 3.828}, "sites": [["Ho", "1a", 0, 0, 0], ["B", "2d", "1/3", "2/3", 0.5]], "relaxed_in": "r²SCAN", "starting_structure": "a measured one from the Crystallography Open Database"}, "values": {"volume_in_a_learned_potential_at_its_own_relaxed_structure_in_Å³_per_atom": 11.92, "formation_energy_in_a_learned_potential_at_its_own_relaxed_structures_in_eV_per_atom": -0.594, "energy_above_competing_phases_in_a_learned_potential_at_its_own_relaxed_structures_in_meV_per_atom": -31}, "notes_on_the_results": {"notes": ["Learned potentials relaxed the crystal again, with its symmetry kept, so the structure and all values here come from their relaxations and not from DFT's. They give no moments and no gap. This is PET-OMat's structure.", "Relaxed HoB₂: space group P6/mmm, 3 atoms in the primitive cell, 11.92 Å³ per atom, 8.67 g/cm³", "{\"group\": \"P6/mmm\", \"cell\": {\"a\": 3.279, \"c\": 3.84}, \"sites\": [[\"Ho\", \"1a\", 0, 0, 0], [\"B\", \"2d\", \"1/3\", \"2/3\", 0.5]]}", "Neighbours: Ho has 12 B at 2.70 Å and 6 Ho at 3.28 Å. B has 3 B at 1.89 Å and 6 Ho at 2.70 Å.", "PET-OMat | PBE | P6/mmm | 11.92 | −0.594 | −31", "MACE-MPA-0 | PBE | P6/mmm | 11.69 | −0.611 | −34", "Each potential's energies are on its own scale. It relaxed the elements too, and the listed phases that were likeliest to compete: 3 compounds of other formulas. In PET-OMat the energy above these competing phases is −31 meV per atom, which is the height above the mixture.", "In each potential, the lowest mixture is 93% Ho₂B₅ (structure by analogy, space group P2_1/c) and 7% elemental Ho (space group P6_3/mmc), by atoms.", "Relaxing the crystal took 4 steps in PET-OMat and 5 steps in MACE-MPA-0."]}, "run_times": {"this_calculation": ["The learned potentials MACE-MPA-0 and PET-OMat, relaxation in each, 7 runs: from 9 s (4 atoms) to 26 s (28 atoms) on 4 vCPUs, summing to 1.7 min.", "The learned potentials MACE-MPA-0, PET-MAD, PET-OMat and PET-OMATPES, relaxation in each (12 atoms): 28 s on 4 vCPUs (AMD EPYC).", "Together these used 8.7 vCPU-minutes."]}}